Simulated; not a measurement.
{"material": "Ni3Sn", "space_group": "P6_3/mmc (194)", "method": "Plane-wave PAW DFT in our DFT code, on a perfect, fully ordered crystal, which may really be disordered, or stable only at another pressure or temperature. The main method, r²SCAN, relaxed it at 0 K within its space group, and searched its primitive cell for a lower electronic or magnetic state. Its Fermi surface is in r²SCAN, PBEsol, LAK (the meta-GGA of Lebeda, Aschebrock and Kümmel), HSE06 and r²SCAN with spin–orbit coupling, all from that structure and any moments, with no further search. Spin–orbit coupling is left out unless it's named. The interpolated bands were cut into sheets at a row of energies, for a thermal mean at 295 K, and Chambers's formula was summed over the electrons' semiclassical orbits on them, without magnetic breakdown. Except in any section on phonons, the scattering isn't calculated. Every state is assumed to have either the same mean free path λ or the same relaxation time, whose size then cancels from the weak-field Hall coefficient. In r²SCAN, PBEsol, LAK, HSE06 and r²SCAN with spin–orbit coupling the sheets are the program's coarser ones, since the run with the usual ones failed. The Hall tensors for assumed scattering in r²SCAN, PBEsol, LAK, HSE06 and r²SCAN with spin–orbit coupling, at 295 K, and any bands' parts of them, come instead from further runs, in which our own code summed the weak-field limit of Chambers's formula over the sheets' triangles, with no orbits. Those sheets were cut at the usual accuracy, though in PBEsol, HSE06 and r²SCAN with spin–orbit coupling without the program's optional refinement.", "definitions": "The Hall tensor R is that of E = (R B) × J, and is negative for electrons. Its mean is a third of its trace. The Hall density is 1/|eR|, from that mean, and counts the carriers only for a single round pocket. ρλ is the resistivity times an equal path, and its mean is that of the mean conductivity. The Hall mobility is the size of the mean R over the mean resistivity, so in an anisotropic metal it mixes directions. It's left out where the anisotropy is extreme, or puts it above the mobility for every choice of axes. The ballistic conductance is per area of the named plane. x lies along a, y in the plane of a and b, and z at right angles to both.", "tests": "Our tests, as shares of a Hall tensor's largest component (or of 0.5e-10 m³/C, if that is more), for assumed scattering: in the main method, finer meshes and sheets moved about 4,000 metals' tensors at 0 K by a median 0.3%, about one in 100 by over 10%, and the worst by 56%. Our own sum over the triangles stands in for the orbits where the usual sheets failed, where ρλ differs over tenfold between directions, or where the tensors at 0 and 295 K lie very far apart. In PBEsol, VASP with BoltzTraP2 repeated 131 cells of up to 8 atoms within a median 2.5% for equal paths and 5% for equal times, though a tenth were over about 20% off, and the worst 73%. The finer settings moved the mean transverse magnetoresistance at 100 T nm by a median 0.3% of itself and up to 20%, where it's over 0.001%. HSE06's k-mesh is twice as coarse as the others', and neither it nor the phonons' meshes were tested.", "lab_check": "Our Hall coefficients missed their lab check, which was fixed beforehand for equal paths. In 15 nonmagnetic compounds at room temperature, two of them silicides and none an aluminide, the main method's differed from the measured ones by a median 59%, with one sign wrong, and 5 of 14 elements' signs were wrong too. For equal times the compounds' differed by 57%, with no sign wrong. With the phonons' own scattering they differed by 39%, with no sign wrong, in the 14 that gave a value. Most of the measurements are of films or were read off figures, and three doubtful ones were left out. Other studies of three of our worst misses, which we looked for only afterwards, differ from those used by up to tenfold and lie nearer to ours, so these figures may overstate our errors up to twofold.", "series": ["The Ni–Sn system: Hall coefficients", "Crystals in P6_3/mmc with 2 Sn and 6 X in the primitive cell: Hall coefficients", "Crystals in P6_3/mmc with 6 Ni and 2 X in the primitive cell: Hall coefficients"], "doubts": ["Some of these results are doubtful; see the notes after them."], "with_the_phonons'_scattering": {"method": "The linearised Boltzmann equation was solved at 295 K, at each functional's own 0 K lattice and without spin–orbit coupling, with harmonic phonons and their couplings from density-functional perturbation theory. It leaves out thermal expansion, anharmonicity, defects and all other scattering. The mean free path is ρλ over the resistivity, averaged over three axes.", "by_method": {"r²SCAN": {"Hall_coefficient_1e-10_m3_C": {"field along a": -0.659, "field along c": 1.81, "mean": 0.163}, "resistivity_uohm_cm": {"along a": 16.9, "along c": 6.9, "mean": 11.4}, "mean_free_path_nm": 11.3, "cell_lengths_A": [5.245, 5.245, 4.207]}}, "the_resistivity's_lab_check": "This method missed its lab check. At room temperature the main method differed from the measured phonon-limited resistivities of 10 compounds by a factor of 1.6 on average (7 too low). Studies of one compound can differ by 70%. It differed from 16 less certain values, most of which include defects' resistance, by a factor of 1.9 on average (15 too low)."}, "Hall_coefficient_at_295_K_for_assumed_scattering_1e-10_m3_C": {"r²SCAN": {"equal_mean_free_paths": {"field along a": -2.7, "field along c": 0.658, "mean": -1.58}, "equal_relaxation_times": {"field along a": 0.098, "field along c": -1.5, "mean": -0.435}}, "PBEsol": {"equal_mean_free_paths": {"field along a": -2.65, "field along c": 0.412, "mean": -1.63}, "equal_relaxation_times": {"field along a": -0.002, "field along c": -1.64, "mean": -0.547}}, "LAK": {"equal_mean_free_paths": {"field along a": -2.74, "field along c": 0.872, "mean": -1.54}, "equal_relaxation_times": {"field along a": 0.256, "field along c": -1.43, "mean": -0.306}}, "HSE06": {"equal_mean_free_paths": {"field along a": -2.67, "field along c": 0.277, "mean": -1.69}, "equal_relaxation_times": {"field along a": -0.4, "field along c": -1.43, "mean": -0.744}}, "r²SCAN with spin–orbit coupling": {"equal_mean_free_paths": {"field along a": -2.65, "field along c": 0.354, "mean": -1.65}, "equal_relaxation_times": {"field along a": 0.243, "field along c": -1.94, "mean": -0.485}}}, "its_mean_for_equal_paths": {"sign": "All 5 methods with a value have it negative, though they share that assumption.", "range_across_methods_1e-10_m3_C": 0.15, "as_percent_of_their_mean_size": 9.3}, "by_band_in_r²SCAN_for_equal_paths": {"about": "The bands near the Fermi level, upwards in energy, but for those with next to no part. Two that a screw axis sticks together on a face of the zone count as one.", "bands": [{"percent_of_the_conductivity": 31.7, "part_of_the_mean_Hall_coefficient_1e-10_m3_C": 0.958}, {"percent_of_the_conductivity": 66.2, "part_of_the_mean_Hall_coefficient_1e-10_m3_C": -2.16}, {"percent_of_the_conductivity": 2.1, "part_of_the_mean_Hall_coefficient_1e-10_m3_C": -0.384}]}, "magnetoresistance": {"about": "The rise of the resistivity in a field, in % and to no finer than 0.001, for equal paths. It depends only on the field times the path. A mean is over fields and currents along x, y and z. These values have no lab check.", "transverse_mean": {"r²SCAN": {"100 T nm": 1.2, "1000 T nm": 32.0}, "PBEsol": {"100 T nm": 1.2, "1000 T nm": 32.0}, "LAK": {"100 T nm": 1.2, "1000 T nm": 32.0}, "HSE06": {"100 T nm": 1.3, "1000 T nm": 32.0}, "r²SCAN with spin–orbit coupling": {"100 T nm": 1.3, "1000 T nm": 34.0}}, "longitudinal_mean": {"r²SCAN": {"100 T nm": 0.63, "1000 T nm": 14.0}, "PBEsol": {"100 T nm": 0.63, "1000 T nm": 14.0}, "LAK": {"100 T nm": 0.61, "1000 T nm": 14.0}, "HSE06": {"100 T nm": 0.78, "1000 T nm": 15.0}, "r²SCAN with spin–orbit coupling": {"100 T nm": 0.51, "1000 T nm": 13.0}}, "in_r²SCAN_at_100_T_nm": {"field along x": {"current along x": 0.81, "current along y": 1.6, "current along z": 1.2}, "field along y": {"current along x": 1.6, "current along y": 0.82, "current along z": 1.2}, "field along z": {"current along x": 0.85, "current along y": 0.85, "current along z": 0.26}}}, "Fermi_surface": {"r²SCAN": {"rho_lambda_1e-16_ohm_m2": {"along a": 19.5, "along c": 7.46, "mean": 12.7}, "mean_speed_1e5_m_s": 4.23, "ballistic_conductance_1e15_S_m2": {"(0001)": 0.836, "(10-10)": 0.44, "(11-20)": 0.46, "(10-11)": 0.676}}, "PBEsol": {"rho_lambda_1e-16_ohm_m2": {"along a": 19.6, "along c": 7.4, "mean": 12.7}, "mean_speed_1e5_m_s": 4.09, "ballistic_conductance_1e15_S_m2": {"(0001)": 0.841, "(10-10)": 0.438, "(11-20)": 0.457, "(10-11)": 0.678}}, "LAK": {"rho_lambda_1e-16_ohm_m2": {"along a": 19.4, "along c": 7.62, "mean": 12.8}, "mean_speed_1e5_m_s": 4.17, "ballistic_conductance_1e15_S_m2": {"(0001)": 0.821, "(10-10)": 0.44, "(11-20)": 0.459, "(10-11)": 0.668}}, "HSE06": {"rho_lambda_1e-16_ohm_m2": {"along a": 18.1, "along c": 7.41, "mean": 12.2}, "mean_speed_1e5_m_s": 6.18, "ballistic_conductance_1e15_S_m2": {"(0001)": 0.855, "(10-10)": 0.472, "(11-20)": 0.494, "(10-11)": 0.692}}, "r²SCAN with spin–orbit coupling": {"rho_lambda_1e-16_ohm_m2": {"along a": 19.6, "along c": 7.73, "mean": 13.0}, "mean_speed_1e5_m_s": 4.17, "ballistic_conductance_1e15_S_m2": {"(0001)": 0.805, "(10-10)": 0.432, "(11-20)": 0.451, "(10-11)": 0.66}}}, "at_0_K": {"Hall_coefficient_1e-10_m3_C": {"r²SCAN": {"equal_mean_free_paths": {"field along a": -2.96, "field along c": 1.21, "mean": -1.57}, "equal_relaxation_times": {"field along a": -0.102, "field along c": -1.3, "mean": -0.501}}}, "largest_change_of_a_component_with_finer_meshes_and_sheets_in_r²SCAN": {"equal_mean_free_paths": {"1e-10_m3_C": 0.005, "percent_of_the_largest_component": 0.2}, "equal_relaxation_times": {"1e-10_m3_C": 0.003, "percent_of_the_largest_component": 0.2}}}, "copper_calculated_likewise": {"Hall_coefficient_at_295_K_1e-10_m3_C": {"with_the_phonons'_scattering": {"r²SCAN": -0.399, "PBEsol": -0.389, "RPBE": -0.477}, "equal_mean_free_paths": {"r²SCAN": -0.357, "PBEsol": -0.358, "LAK": -0.35, "HSE06": -0.375}, "equal_relaxation_times": {"r²SCAN": -0.452, "PBEsol": -0.453, "LAK": -0.444, "HSE06": -0.472}}, "transverse_magnetoresistance_at_100_T_nm_percent": {"r²SCAN": 0.027, "PBEsol": 0.027, "LAK": 0.027, "HSE06": 0.028}}, "structure_in_r²SCAN": {"conventional_cell": {"lengths_A": [5.2449, 5.2449, 4.2072], "angles_deg": [90.0, 90.0, 120.0]}, "primitive_vectors_A": [[5.2449, 0.0, 0.0], [-2.6225, 4.5422, 0.0], [0.0, 0.0, 4.2072]], "fractional_sites": [["Ni", 0.8405, 0.681, 0.25], ["Ni", 0.319, 0.1595, 0.25], ["Ni", 0.8405, 0.1595, 0.25], ["Ni", 0.1595, 0.319, 0.75], ["Ni", 0.681, 0.8405, 0.75], ["Ni", 0.1595, 0.8405, 0.75], ["Sn", 0.3333, 0.6667, 0.25], ["Sn", 0.6667, 0.3333, 0.75]]}, "notes_on_the_results": {"doubts": ["In HSE06 the program warned of a possible lower state, with a gap or unpaired spins, though true metals can get that warning too. None was searched for.", "The mean Hall coefficient's sign depends on the scattering: r²SCAN's for equal paths is the opposite of that for the phonons' own scattering in r²SCAN, and so may be wrong.", "In r²SCAN its ρλ differs 2.6-fold between directions, so a polycrystal's Hall coefficient can lie far from this mean."]}, "run_times": ["r²SCAN relaxation of the crystal, with a search for lower electronic states, in our DFT code (8 atoms): 53 s on 32 vCPUs (AMD EPYC).", "r²SCAN Fermi sheets at 295 K, with their orbits in a magnetic field, in our DFT code, in which at least one calculation stopped for want of memory: 133 s on 16 vCPUs (Intel Xeon).", "r²SCAN Fermi sheets at 295 K, with their orbits in a magnetic field, in our DFT code (8 atoms): 77 s on 16 vCPUs (AMD EPYC 9755).", "r²SCAN Fermi sheets at 0 K, with their orbits in a magnetic field, in our DFT code, 2 runs (8 atoms): 36 to 106 s each on 16 vCPUs (Intel Xeon).", "PBEsol Fermi sheets at 295 K, with their orbits in a magnetic field, in our DFT code, in which at least one calculation stopped for want of memory: 343 s on 16 vCPUs (Intel Xeon).", "PBEsol Fermi sheets at 295 K, with their orbits in a magnetic field, in our DFT code (8 atoms): 28 s on 16 vCPUs (Intel Xeon).", "LAK Fermi sheets at 295 K, with their orbits in a magnetic field, in our DFT code, in which at least one calculation stopped for want of memory: 341 s on 16 vCPUs (Intel Xeon).", "LAK Fermi sheets at 295 K, with their orbits in a magnetic field, in our DFT code (8 atoms): 25 s on 16 vCPUs (AMD EPYC).", "HSE06 Fermi sheets at 295 K, with their orbits in a magnetic field, in our DFT code, in which at least one calculation stopped for want of memory: 130 s on 16 vCPUs (AMD EPYC).", "HSE06 Fermi sheets at 295 K, with their orbits in a magnetic field, in our DFT code (8 atoms): 26 s on 16 vCPUs (Intel Xeon).", "r²SCAN with spin–orbit coupling Fermi sheets at 295 K, with their orbits in a magnetic field, in our DFT code, in which at least one calculation stopped for want of memory: 122 s on 16 vCPUs (AMD EPYC).", "r²SCAN with spin–orbit coupling Fermi sheets at 295 K, with their orbits in a magnetic field, in our DFT code (8 atoms): 39 s on 16 vCPUs (AMD EPYC).", "r²SCAN phonons and their Hall coefficient, in our DFT code (8 atoms): 3,228 s on 32 vCPUs (Intel Xeon).", "r²SCAN Fermi sheets at 295 K, for the sum over their triangles, in our DFT code (8 atoms): 152 s on 16 vCPUs (Intel Xeon).", "PBEsol Fermi sheets at 295 K, for the sum over their triangles, in our DFT code (8 atoms): 40 s on 16 vCPUs (AMD EPYC).", "LAK Fermi sheets at 295 K, for the sum over their triangles, in our DFT code, 2 runs (8 atoms): 47 to 124 s each on 16 vCPUs (AMD EPYC).", "HSE06 Fermi sheets at 295 K, for the sum over their triangles, in our DFT code (8 atoms): 38 s on 16 vCPUs (AMD EPYC).", "r²SCAN with spin–orbit coupling Fermi sheets at 295 K, for the sum over their triangles, in our DFT code (8 atoms): 70 s on 16 vCPUs (AMD EPYC)."]}